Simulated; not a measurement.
{"series": "The residual resistivity of amorphous Mo–Si–N with Mo:Si about 3:2", "what_changes": "the share of N", "about": "These values are gathered from the members' own records, and the series may have further members that aren't given here. A pair of members is compared in the methods that have both. The methods disagree on it if two put it in opposite orders, each by more than any stated margin, and it's otherwise too close to tell if one is within that margin. Signs are counted likewise. A percentage is null where the mean size is within the margin. Agreement between methods doesn't show that they're right.", "quantities": [{"quantity": "the residual resistivity, in µΩ·cm", "methods_and_checks": ["The Kubo–Greenwood formula on plane-wave DFT in VASP, with our own extrapolation from an added scattering rate η to none, in three glasses of about 140 atoms that a learned potential quenched, with their atoms at rest after relaxations by a learned potential and then PBEsol. The cells' scatter leaves a value unsure by several per cent or more, in all the methods alike, so close members' order is unsure. We haven't tested the size of the glass's cell, or the speed of its quench. This method missed its lab check on glasses. r²SCAN (or PBEsol, for one with moments) was off by a factor of 1.5 on average, where our limit for passing is 1.35, against the measured resistivities of 14 amorphous alloys of transition metals with Si, Al or N. It was too low for 12 of them, and sevenfold too low for the richest in Si. It also put two of Ti with Si in the wrong order, among three pairs that differ only in composition. All were of two elements, only one had N, and none had Cu, Ru, Rh, Ir, B, C, O or two transition metals."], "members": [{"member": "10.0 at.% N", "note": "Its Si atoms have on average 0.1 N within 2.2 Å. So fast a quench keeps much of the melt's chemical order, and a real film may have more such bonds, and another resistivity.", "r²SCAN": 185.0, "PBEsol": 176.0, "LDA": 175.0}, {"member": "25.0 at.% N", "note": "Its Si atoms have on average 0.8 N within 2.2 Å. So fast a quench keeps much of the melt's chemical order, and a real film may have more such bonds, and another resistivity.", "r²SCAN": 244.0, "PBEsol": 230.0, "LDA": 228.0}, {"member": "40.0 at.% N", "note": "Above about 300 µΩ·cm, localisation and the functionals' too small gaps matter, so the true value may be far higher. In our lab check, glasses with 65% of Si or more came out too low, by up to sevenfold. Its Si atoms have on average 2.1 N within 2.2 Å. So fast a quench keeps much of the melt's chemical order, and a real film may have more such bonds, and another resistivity.", "r²SCAN": 410.0, "PBEsol": 372.0, "LDA": 369.0}], "agreement": {"margin": 10.0, "all methods": {"on_each_member's_sign": {"agree": 3, "disagree": 0}, "on_each_pair's_order": {"agree": 3, "disagree": 0}}, "PBEsol against r²SCAN": {"on_each_member's_sign": {"agree": 3, "disagree": 0}, "on_each_pair's_order": {"agree": 3, "disagree": 0}, "mean_difference": -20.3, "mean_absolute_difference_as_percent_of_the_mean_size": 7.3, "mean_absolute_difference_in_changes_between_members_as_percent_of_their_mean_size": 12.9}, "LDA against r²SCAN": {"on_each_member's_sign": {"agree": 3, "disagree": 0}, "on_each_pair's_order": {"agree": 3, "disagree": 0}, "mean_difference": -22.3, "mean_absolute_difference_as_percent_of_the_mean_size": 8.0, "mean_absolute_difference_in_changes_between_members_as_percent_of_their_mean_size": 13.8}}}]}